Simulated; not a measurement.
{"formula": "Mg2SbN3", "space_group": "Cmc2_1", "property": "point defect", "of": {"defect": "N vacancy", "site": ["N", "8b", 0.1606, 0.1745, 0.3893]}, "method": {"name": "DD-RSH-CAM supercell at one k-point, with the atoms held where r²SCAN left them after a search in PBEsol, and corrected for its size", "program": "VASP 6.6.1, with our DFT code for the band gap and the permittivities, and pydefect 0.10.1 for the correction", "known_error": "Seven anion vacancies' levels were 0.2 eV from measured ones on average."}, "notes": ["A shallow level's depth isn't the hybrid's own, since the model takes its mass and permittivity from the study in r²SCAN.", "The remaining notes are on the crystal's structure and ground state.", "The gap in r²SCAN is typically 20 to 30% too narrow, by our tests."], "caution": "Some of these results are doubtful; see the notes after them.", "values": {"host_band_gap_eV": 3.33, "stable_charges": [2, 1, 0], "further_charges_may_be_stable": true, "transition_levels": [{"charges": "+2/+1", "above_valence_band_eV": 0.35, "below_conduction_band_eV": 2.98}, {"charges": "+1/0", "above_valence_band_eV": 3.28, "below_conduction_band_eV": 0.04, "kind": "shallow donor"}]}, "structure": {"cell": {"a": 10.257, "b": 5.897, "c": 5.357}, "sites": [["Mg", "8b", 0.1703, 0.1622, 0], ["Sb", "4a", 0, 0.3244, 0.4942], ["N", "4a", 0, 0.347, 0.8752], ["N", "8b", 0.1606, 0.1745, 0.3893]], "relaxed_in": "r²SCAN", "starting_structure": "a calculated one from the Materials Project"}, "ground_state": {"method": "r²SCAN", "program": "our DFT code", "energy_above_hull_meV_per_atom": 0, "magnetic_order": "none"}, "notes_on_the_results": {"notes": ["Charges from +3 to +1 were calculated, in a supercell of 72 atoms whose images lie 10.3 Å apart. There, at one mean-value k-point, away from Γ, VASP relaxed seven defect structures with PBEsol, and then, with r²SCAN, the best at each charge that the defect held. A relaxation stops, often at its first step in the second functional, once it is predicted to gain under 4 meV more in the first or 8 meV in the second, and that gain is counted. One that runs out of steps may have up to 50 meV left. The size correction (after Kumagai and Oba) uses a static permittivity of 8.1 to 10.4 by axis. Of two sites it is on the one that is lowest at a charge of +3, by 1.02 eV in PBEsol. Its other charges were started only there, and on another site its levels may differ.", "VASP then ran DD-RSH-CAM on two of the defect's structures and on the perfect cell, with the atoms held. Those are the states that were stable in r²SCAN or might become so, and the hybrid hasn't tested any other charge. The valence-band top is the perfect cell's highest level, moved by r²SCAN's step from its k-point to the true top, and the gap of 3.3 eV is DD-RSH-CAM's by our DFT code. These values leave out spin–orbit coupling, which hardly changes the ground state's gap. DD-RSH-CAM's share of exact exchange falls from 100% at short range to 20% at long range, which is the inverse of the crystal's electronic permittivity, and is half way between at 0.4 Å.", "As the Fermi level rises through the gap, the defect's charge seems to go from +2 to +1, then 0. (+2/+1) lies 0.35 eV above the valence-band top and 2.98 eV below the conduction-band bottom. (+1/0) is shallow: no supercell had that charge, and a hydrogen-like model with a calculated band mass of 0.24 free-electron masses binds it by roughly 0.042 eV. No negative state was found to be stable in the gap.", "Counting from the valence-band top, the study from r²SCAN's energies, in HSE06's gap of 2.7 eV, has (+1/0) shallow, about 0.042 eV from the conduction-band bottom by a hydrogen-like model.", "At a charge of +2, with one unpaired electron and 43% of the atoms' spin on one N, its nearest Sb (at first 1.95 Å away) moves about 0.05 Å inwards, and its 3 nearest Mg (at first 2.08 Å away) move by 0.3 to 0.6 Å outwards. At a charge of +1, its nearest Sb (at first 1.95 Å away) moves about 0.2 Å inwards, and its 3 nearest Mg (at first 2.08 Å away) move by 0.2 to 0.6 Å outwards.", "At a charge of +2, DD-RSH-CAM leaves a force of 1.4 eV/Å, net of any in the perfect cell, on an atom, so that state might gain up to some tenths of an eV by relaxing.", "No run was made at a charge of 0, so a deeper state there isn't ruled out. No run was made at a negative charge, since the search stops where PBEsol shows no level of the defect's own for more electrons, so such a state isn't ruled out.", "The study in r²SCAN has these doubts, which the hybrid hasn't tested. A separate search, for the crystal's doping limits, found this defect lower, with a formation energy at the valence-band top of 4.05 eV at a charge of −1, though perhaps on another site. So a stable charge or a level may be missing or wrong here.", "The remaining notes are on the crystal's structure and ground state.", "An estimate puts this formula's other structure higher. It rests on a stored DFT result in our DFT code's r²SCAN+rVV10, shifted by a fit to the scale of our DFT code's r²SCAN. Only the shift depends on a structure that a learned potential relaxed."]}, "run_times": {"this_property": ["Our DFT code, r²SCAN DFPT permittivity and Born charges with their ground state (12 atoms, 96 k-points, further k-points of its own for the field's response): 35 s on 16 vCPUs (AMD EPYC).", "Our DFT code, RPA@r²SCAN dielectric matrix at one q-point with its ground state (12 atoms, 4 k-points, 676 empty bands, 150 eV screening cutoff): 12 s on 16 vCPUs (AMD EPYC).", "Our DFT code, DD-RSH-CAM single point (12 atoms, 64 k-points): 44 s on 16 vCPUs (AMD EPYC).", "Our DFT code, DD-RSH-CAM's screened stand-in single point with band energies (12 atoms, 64 k-points, bands at 2 k-points): 58 s on 16 vCPUs (AMD EPYC).", "Our DFT code, r²SCAN single point (12 atoms, 72 k-points): 8 s on 4 vCPUs (AMD EPYC).", "Our DFT code, HSE06 single point with band energies (12 atoms, 64 k-points, bands at 2 k-points): 38 s on 16 vCPUs (AMD EPYC).", "Our DFT code, r²SCAN single point with band energies (12 atoms, 150 k-points, bands at 4 k-points): 11 s on 4 vCPUs (AMD EPYC).", "Our DFT code, r²SCAN DFPT Γ-point phonons, permittivity and Born charges with their ground state (12 atoms, 96 k-points, further k-points of its own for the field's response): 3.0 min on 4 vCPUs (Intel Xeon Platinum 8488C).", "pydefect, finite-size charge corrections, 11 runs: 2 to 4 s each on 4 vCPUs, summing to 28 s.", "Its runs, timed or not, include those on the perfect crystal, and the semilocal search for the defect's structures."]}}